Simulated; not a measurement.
{"formula": "CaAu2O4", "space_group": "I4_1/a", "property": "point defect", "of": {"defect": "Tm on Ca's site"}, "method": {"name": "DD-RSH-CAM supercell at one k-point, with the atoms held where r²SCAN left them after a search in PBEsol, and corrected for its size, with the 4f electrons of Tm held in the core, as many as Tm³⁺ has", "program": "VASP 6.6.1, with our DFT code for the band gap and the permittivities, and pydefect 0.10.1 for the correction", "known_error": "This sort of defect wasn't checked systematically, but donors' levels deeper than 0.1 eV were 0.4 eV from measured ones on average, and anion vacancies' 0.2 eV; any level at which the 4f shell of Tm gains or loses an electron is missing, and so is any charge that needs one."}, "notes": ["Charges from +1 to −1 were calculated, in a supercell of 70 atoms whose images lie 10.1 Å apart. There, at one mean-value k-point, away from Γ, VASP relaxed eight defect structures with PBEsol, and then, with r²SCAN, the best at each charge that the defect held. A relaxation stops, often at its first step in the second functional, once it is predicted to gain under 4 meV more in the first or 8 meV in the second, and that gain is counted. One that runs out of steps may have up to 50 meV left. The size correction (after Kumagai and Oba) uses a static permittivity of 9.5 to 11.8 by axis.", "Only the nearest neighbours are listed, so longer bonds may be left out.", "The remaining notes are on the crystal's structure and ground state.", "The measured crystal that matches it was made under high pressure, and may be only metastable at normal pressure.", "In our tests on compounds of Rh, Ir, Pd, Pt or Au with oxygen or a halogen, the gap in r²SCAN was typically 30 to 50% narrower than HSE06's, which may itself be too wide.", "With spin–orbit coupling a gap in r²SCAN is usually too narrow, so it needn't be nearer the real one than the gap without."], "caution": "Some of these results are doubtful; see the notes after them.", "structure": {"origin_choice": 2, "cell": {"a": 6.012, "c": 10.07}, "sites": [["Ca", "4a", 0, 0.25, 0.125], ["Au", "8d", 0, 0, 0.5], ["O", "16f", 0.1564, 0.0445, 0.3256]], "relaxed_in": "r²SCAN", "starting_structure": "a measured one from the Crystallography Open Database"}, "values": {"host_band_gap_eV": 4.16, "stable_charges": [1, 0], "further_charges_may_be_stable": true, "transition_levels": [{"charges": "+1/0", "above_valence_band_eV": 3.37, "below_conduction_band_eV": 0.8}]}, "ground_state": {"method": "r²SCAN", "program": "our DFT code", "energy_above_hull_meV_per_atom": 0, "magnetic_order": "none"}, "notes_on_the_results": {"notes": ["VASP then ran DD-RSH-CAM on two of the defect's structures and on the perfect cell, with the atoms held. Those are the states that were stable in r²SCAN or might become so, and the hybrid hasn't tested any other charge. The valence-band top is the perfect cell's highest level, moved by r²SCAN's step from its k-point to the true top, and the gap of 4.2 eV is DD-RSH-CAM's by our DFT code. These values leave out spin–orbit coupling, which narrows the ground state's gap by 0.15 eV. DD-RSH-CAM's share of exact exchange falls from 100% at short range to 16% at long range, which is the inverse of the crystal's electronic permittivity, and is half way between at 0.3 Å. Where a band edge is made of d levels whose shell isn't full, DD-RSH-CAM's gap can be far too wide: by 1 to 3 eV in the monoxides from MnO to NiO (Liu et al., 2020, J. Phys.: Condens. Matter 32, 015502). In our tests it is 0.7 eV too wide in TiO₂, whose shell is empty, and in LiCoO₂, whose cobalt has no moment, it is 6.5 eV where HSE06 gives 4.2.", "As the Fermi level rises through the gap, the defect's charge goes from +1 to 0. (+1/0) lies 3.37 eV above the valence-band top and 0.80 eV below the conduction-band bottom. No negative state was found to be stable in the gap (but no starting structure put a second electron into the first one's distortion).", "Counting from the valence-band top, the study from r²SCAN's energies, in HSE06's gap of 3.4 eV, has (+1/0) at 2.70 eV. That puts (+1/0) 0.65 eV below HSE06's conduction-band bottom. That study's energy at a charge of 0 isn't plain r²SCAN's, whose self-interaction tends to spread a carrier. The trapped electron's energy is taken from its orbital, as calculated in the same structure without that carrier. Not all of that study's levels are settled.", "At a charge of +1, it has 8 O at 2.34 to 2.47 Å, where Ca had 8 O at 2.46 to 2.55 Å. At a charge of 0, with one unpaired electron and 46% of the atoms' spin on one Au, it has 8 O at 2.26 to 2.51 Å, where Ca had 8 O at 2.46 to 2.55 Å.", "With self-interaction taken out, the study in r²SCAN traps an electron 0.65 eV from the conduction-band bottom, at a charge of 0. Methods can differ by half an eV or more on such a carrier, even on one structure.", "The 4f electrons of Tm are held in the core, so any band edge, level or trapping that they would bring is left out. At a charge of −1 the extra electrons spread widely from each of the search's usual starting structures that settled in PBEsol, whose conduction band lies too low. So four distorted starting structures were relaxed again at a k-point where that band lies 0.21 eV higher. None gave a settled structure with those electrons localised in the gap. A DX centre isn't ruled out."]}, "run_times": {"this_property": ["Our DFT code, r²SCAN DFPT permittivity and Born charges with their ground state (14 atoms, 75 k-points, further k-points of its own for the field's response): 10 s on 16 vCPUs (AMD EPYC).", "Our DFT code, RPA@r²SCAN dielectric matrix at one q-point with its ground state (14 atoms, 4 k-points, 759 empty bands, 150 eV screening cutoff): 15 s on 16 vCPUs (AMD EPYC).", "Our DFT code, DD-RSH-CAM single point (14 atoms, 4×4×4 k-mesh): 48 s on 16 vCPUs (AMD EPYC).", "Our DFT code, DD-RSH-CAM's screened stand-in single point with band energies (14 atoms, 4×4×4 k-mesh, bands at 1 k-point): 2.0 min on 16 vCPUs (AMD EPYC).", "Our DFT code, r²SCAN single point (14 atoms, 4×4×4 k-mesh): 8 s on 4 vCPUs (AMD EPYC).", "Our DFT code, HSE06 single point with band energies (14 atoms, 4×4×4 k-mesh, bands at 1 k-point): 33 s on 16 vCPUs (AMD EPYC).", "Our DFT code, r²SCAN single point with band energies (14 atoms, 5×5×5 k-mesh, bands at 4 k-points): 9 s on 4 vCPUs (AMD EPYC).", "Our DFT code, r²SCAN DFPT Γ-point phonons, permittivity and Born charges with their ground state (14 atoms, 75 k-points, further k-points of its own for the field's response): 26 s on 16 vCPUs (AMD EPYC).", "pydefect, finite-size charge corrections, 15 runs: 2 to 3 s each on 4 vCPUs (Intel Xeon), summing to 32 s.", "Its runs, timed or not, include those on the perfect crystal, and the semilocal search for the defect's structures."]}}